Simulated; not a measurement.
{"material": "amorphous SiO₂/largely crystalline HfO₂ with an oxide layer of 50% Tm and 50% Y", "family": "dipole layers between amorphous silica and largely crystalline hafnia", "design": {"dopant": "Y", "codopant": "Tm", "share": 50}, "added_cations_1e14_per_cm2": {"Tm": 3.63, "Y": 3.63}, "method": "Learned potentials made this structure. NEP89 quenched the two films, and PET-MAD relaxed them, and then, with every mass set to 25 u, melted the middle of the stack at 5000 K, held it at 3200 K for 4.5 ps, cooled it to 1400 K in 9 ps and then to 100 K, and relaxed it. r²SCAN in our DFT code at 500 eV (PAW, Γ point, dipole correction) then relaxed it for up to 12 steps, towards 0.12 eV/Å. Atoms tagged 0 stayed where the potentials put them, and those tagged 2 moved as one body. The undoped stacks' and crystalline oxides' values were calculated beforehand in our DFT code, with the same PAW files. A threshold shift is the vacuum step of a blank, which is the same stack with a layer of HfO₂, less this stack's. The learned potential is poor for open 4f shells, so it melted Lu in place of Tm, and only the DFT relaxation tells the two apart. There Tm is trivalent, with its 4f electrons held in the core, so their levels are left out of the gap.", "check_against_measurements": "This method missed its check: for six elements, differences between mean shifts were 0.32 V off, where 0.25 was allowed and predicting no change gives 0.44. That supports a large change's direction, and not its size. The other quantities are unchecked. No measured shift was compared for Tm. Measured with Y alone, in other stacks: −0.14 V for 0.1 nm of its oxide, and −0.22 V for 0.7 nm (Zheng et al., IEEE Transactions on Electron Devices, 2022).", "limits": "There is no silicon channel, gate metal or fixed charge, and the layer was put at the interface by hand. The potentials have no explicit long-range electrostatics. PET-MAD's energies favour large dipoles more than r²SCAN's do, so it probably exaggerates differences between layers. The slab's free faces can set its gap. The melt's height is fixed by an assumed volume for each oxide, which the added thickness mostly repeats.", "note": "This is one small glass. Its step scatters from glass to glass by 0.6 to 1.2 V, depending on the layer, so only the mean of many is a prediction. A state's shares are as our DFT code divides it among the atoms, and another division would give other shares.", "caution": "Some of these results are doubtful; see the notes after them.", "zero_of_the_shifts": "The blank only adds HfO₂ to HfO₂, which should shift nothing, yet its vacuum step lies 0.26 ± 0.05 V from that of the stack with no layer, for an unknown cause. So the zero of these shifts is unsure by about that much, and those from the blank were mostly more negative than the measured ones.", "threshold_shift_of_all_cells_V": {"mean": -0.305, "standard_error": 0.077, "cells": 127, "mean_from_the_stack_with_no_layer": -0.043}, "r2SCAN": {"vacuum_step_hafnia_less_silica_eV": -0.145, "slab_gap_eV": 3.667, "highest_filled_state_shares": {"Si": 0.0, "O": 0.94, "Hf": 0.05, "Tm": 0.0, "Y": 0.0}, "lowest_empty_state_shares": {"Si": 0.15, "O": 0.66, "Hf": 0.02, "Tm": 0.07, "Y": 0.1}, "threshold_shift_V": -1.482, "largest_force_left_eV_per_angstrom": 1.017, "dopants": {"Tm": {"effective_coordination_number": 5.42, "oxygen_bond_angstrom": 2.219, "share_of_its_oxygens_on_Si": 0.41, "share_of_its_oxygens_on_Hf": 0.82}, "Y": {"effective_coordination_number": 5.32, "oxygen_bond_angstrom": 2.248, "share_of_its_oxygens_on_Si": 0.35, "share_of_its_oxygens_on_Hf": 0.8}}, "Si_O_Si_bridges": 41, "oxygens_on_one_Si": 15, "O_O_bonds": 0}, "structure_from_the_learned_potentials": {"cell_angstrom": [10.5, 10.5, 29.0], "elements": "Si Si O O Si O O Si O Si Si Si O O O O Si Si O O O O Si O O O O O Si O Si O O O O O Si O Si O Si O O O O O O O O O Si O Si Si Si Si O Si O O O O O Si Si O O O O O O Si O O O O O O Hf O O O O O Hf O O Hf O Hf O O Hf O O O Hf Hf O Hf Hf O O Hf O O O O Hf Hf O Hf Hf Hf O O O O Hf O O O O O O O Hf O Hf Hf O O Hf O O O O Hf Hf Hf O Hf O O Tm O O Tm Tm Y O Y O O O Tm O O O O O O Y Y", "tags": "10011110111001011101001010100101101010011100011111101000111000010011101011221221211222222111112112122221121222212121111222111111212221212121112211111111111111111111", "positions_angstrom": [[7.452, 1.246, 12.499], [10.06, 7.42, 6.202], [2.42, 7.739, 7.34], [3.53, 7.856, 9.635], [3.125, 10.102, 16.491], [0.555, 3.629, 9.232], [3.712, 2.279, 11.743], [6.4, 3.985, 6.748], [7.368, 1.044, 10.857], [2.104, 1.992, 11.71], [10.289, 0.64, 13.18], [7.18, 6.887, 5.895], [9.618, 8.591, 7.253], [4.392, 3.213, 14.904], [2.889, 2.609, 8.264], [0.555, 9.434, 9.608], [0.876, 4.55, 10.549], [5.571, 3.603, 13.88], [6.654, 5.325, 5.805], [9.83, 4.972, 10.937], [2.307, 5.9, 5.544], [6.117, 7.909, 5.165], [4.678, 3.51, 11.21], [0.992, 3.598, 6.738], [3.96, 4.318, 9.969], [8.722, 7.001, 5.336], [9.693, 7.622, 11.01], [6.251, 1.048, 8.312], [8.091, 9.01, 7.618], [7.081, 10.364, 13.224], [3.432, 8.661, 8.19], [1.927, 0.989, 10.446], [1.272, 1.32, 12.934], [0.709, 1.144, 8.185], [9.279, 6.082, 13.217], [4.889, 4.062, 7.317], [9.018, 6.293, 11.632], [2.571, 5.163, 8.019], [4.986, 8.916, 5.79], [1.762, 5.906, 10.537], [1.53, 0.128, 9.131], [10.193, 9.919, 12.106], [0.806, 8.001, 5.298], [0.138, 6.085, 6.962], [6.625, 2.439, 6.167], [5.683, 9.561, 10.322], [9.027, 1.662, 12.759], [6.574, 2.407, 13.278], [6.098, 3.19, 10.589], [7.558, 6.034, 10.921], [2.717, 7.181, 10.935], [2.778, 10.134, 8.183], [0.262, 8.828, 11.092], [1.266, 2.675, 8.073], [3.678, 4.028, 8.384], [6.469, 0.862, 6.687], [4.966, 4.378, 12.575], [6.39, 8.996, 13.751], [4.759, 10.177, 16.607], [7.447, 4.266, 7.947], [7.717, 10.283, 6.631], [4.834, 8.659, 7.396], [3.55, 8.438, 5.103], [6.711, 0.093, 9.654], [1.484, 5.181, 6.793], [7.299, 7.582, 7.381], [1.458, 3.492, 11.607], [7.918, 9.598, 9.11], [9.995, 0.157, 14.66], [5.354, 0.035, 5.762], [1.721, 8.297, 11.566], [2.321, 7.546, 5.725], [10.218, 1.399, 19.759], [7.576, 4.381, 20.243], [3.64, 4.363, 23.846], [6.085, 7.857, 23.894], [7.501, 1.158, 19.568], [6.405, 6.105, 22.081], [7.522, 0.857, 22.361], [3.45, 4.382, 17.147], [3.684, 6.102, 21.885], [1.924, 6.504, 13.692], [1.298, 3.048, 17.678], [8.938, 9.605, 21.885], [7.522, 4.356, 22.368], [8.892, 7.857, 23.842], [3.638, 0.858, 23.837], [2.273, 7.854, 22.363], [6.08, 0.852, 23.886], [0.085, 6.36, 20.121], [6.919, 7.74, 12.862], [6.988, 8.657, 15.229], [8.735, 9.803, 16.03], [6.959, 6.288, 17.059], [8.886, 0.859, 23.838], [5.353, 5.421, 18.74], [6.253, 0.862, 17.893], [10.186, 6.105, 23.47], [4.888, 0.318, 19.167], [2.273, 4.356, 22.368], [4.938, 9.603, 23.465], [6.404, 2.607, 22.079], [1.158, 9.606, 22.083], [5.302, 4.776, 16.796], [2.353, 0.853, 20.246], [6.084, 4.352, 23.897], [1.259, 3.684, 14.743], [8.932, 2.61, 21.885], [4.935, 6.104, 23.473], [2.27, 0.857, 22.366], [3.683, 2.613, 21.887], [7.266, 6.071, 19.198], [7.525, 7.855, 22.367], [2.595, 2.99, 15.983], [1.154, 6.104, 22.076], [2.59, 1.023, 16.0], [4.639, 6.594, 15.606], [7.281, 9.547, 17.803], [8.766, 2.767, 19.68], [8.89, 4.363, 23.843], [3.686, 9.603, 21.881], [1.153, 2.606, 22.076], [6.174, 2.963, 17.239], [7.543, 7.75, 20.183], [10.355, 8.162, 19.508], [10.404, 4.103, 19.776], [10.474, 4.684, 17.562], [4.471, 7.985, 18.915], [10.185, 9.604, 23.472], [1.416, 2.557, 19.669], [0.835, 7.853, 23.893], [0.829, 0.857, 23.895], [4.935, 2.605, 23.472], [9.21, 5.99, 18.56], [0.833, 4.353, 23.893], [9.281, 4.809, 15.681], [3.642, 7.856, 23.836], [3.443, 9.586, 19.714], [10.184, 2.606, 23.47], [0.475, 5.456, 14.491], [2.438, 4.23, 20.307], [3.513, 7.512, 14.27], [6.409, 9.604, 22.073], [8.932, 6.107, 21.885], [7.932, 3.026, 15.948], [9.963, 9.882, 17.514], [6.57, 4.505, 14.846], [5.836, 7.605, 11.081], [7.968, 6.547, 15.096], [5.618, 8.179, 17.134], [0.945, 6.036, 16.281], [7.861, 3.998, 9.914], [9.475, 7.862, 15.771], [8.955, 3.234, 17.738], [1.35, 6.06, 18.647], [3.429, 6.048, 19.578], [7.588, 0.994, 16.126], [2.412, 9.63, 17.899], [2.324, 7.811, 20.345], [4.792, 8.982, 13.657], [3.964, 6.982, 11.95], [2.652, 8.802, 15.56], [8.929, 9.765, 19.479], [0.726, 8.066, 17.357]]}, "structure_after_r2SCAN": {"cell_angstrom": [10.5, 10.5, 29.0], "elements": "Si Si O O Si O O Si O Si Si Si O O O O Si Si O O O O Si O O O O O Si O Si O O O O O Si O Si O Si O O O O O O O O O Si O Si Si Si Si O Si O O O O O Si Si O O O O O O Si O O O O O O Hf O O O O O Hf O O Hf O Hf O O Hf O O O Hf Hf O Hf Hf O O Hf O O O O Hf Hf O Hf Hf Hf O O O O Hf O O O O O O O Hf O Hf Hf O O Hf O O O O Hf Hf Hf O Hf O O Tm O O Tm Tm Y O Y O O O Tm O O O O O O Y Y", "tags": "10011110111001011101001010100101101010011100011111101000111000010011101011221221211222222111112112122221121222212121111222111111212221212121112211111111111111111111", "positions_angstrom": [[7.649, 1.169, 12.419], [10.06, 7.42, 6.202], [2.42, 7.739, 7.34], [3.564, 7.814, 9.588], [3.511, 9.914, 16.119], [0.515, 3.595, 9.215], [3.719, 2.369, 11.736], [6.4, 3.985, 6.748], [7.538, 1.022, 10.79], [2.131, 2.033, 11.675], [10.451, 0.541, 13.115], [7.18, 6.887, 5.895], [9.618, 8.591, 7.253], [4.674, 3.153, 14.812], [2.889, 2.609, 8.264], [0.62, 9.418, 9.568], [0.761, 4.549, 10.527], [5.815, 3.541, 13.76], [6.654, 5.325, 5.805], [9.747, 4.996, 10.886], [2.307, 5.9, 5.544], [6.117, 7.909, 5.165], [4.751, 3.507, 11.151], [0.992, 3.598, 6.738], [4.022, 4.351, 9.942], [8.722, 7.001, 5.336], [9.772, 7.553, 10.844], [6.251, 1.048, 8.312], [8.091, 9.01, 7.618], [7.302, 10.276, 13.115], [3.432, 8.661, 8.19], [1.979, 1.043, 10.397], [1.401, 1.244, 12.875], [0.709, 1.144, 8.185], [9.427, 5.987, 13.138], [4.889, 4.062, 7.317], [8.874, 6.44, 11.646], [2.571, 5.163, 8.019], [4.986, 8.916, 5.79], [1.731, 5.842, 10.44], [1.55, 0.146, 9.128], [10.266, 9.854, 12.025], [0.806, 8.001, 5.298], [0.138, 6.085, 6.962], [6.625, 2.439, 6.167], [5.683, 9.62, 10.288], [9.196, 1.603, 12.765], [6.741, 2.303, 13.171], [6.11, 3.06, 10.491], [7.489, 5.952, 10.81], [2.716, 7.074, 10.84], [2.778, 10.134, 8.183], [0.317, 8.746, 11.015], [1.266, 2.675, 8.073], [3.678, 4.028, 8.384], [6.469, 0.862, 6.687], [5.171, 4.356, 12.503], [6.934, 8.759, 13.438], [5.146, 9.996, 16.238], [7.447, 4.266, 7.947], [7.717, 10.283, 6.631], [4.834, 8.659, 7.396], [3.55, 8.438, 5.103], [6.742, 0.116, 9.639], [1.484, 5.181, 6.793], [7.299, 7.582, 7.381], [1.373, 3.487, 11.589], [7.918, 9.581, 9.102], [10.234, 0.002, 14.578], [5.354, 0.035, 5.762], [1.778, 8.214, 11.502], [2.321, 7.546, 5.725], [10.482, 1.109, 19.512], [7.865, 4.079, 19.979], [3.917, 4.072, 23.553], [6.362, 7.566, 23.601], [7.751, 0.863, 19.333], [6.682, 5.814, 21.789], [7.798, 0.566, 22.069], [3.689, 4.262, 17.022], [3.961, 5.811, 21.593], [2.203, 6.273, 13.526], [1.557, 2.796, 17.44], [9.215, 9.314, 21.592], [7.799, 4.065, 22.075], [9.169, 7.566, 23.55], [3.916, 0.567, 23.544], [2.55, 7.563, 22.07], [6.357, 0.561, 23.594], [0.298, 6.006, 19.897], [7.711, 7.794, 12.346], [7.357, 8.327, 14.925], [9.052, 9.541, 15.927], [7.144, 6.068, 16.926], [9.163, 0.568, 23.545], [5.634, 5.021, 18.615], [6.554, 0.627, 17.626], [10.463, 5.814, 23.178], [5.171, -0.06, 18.816], [2.55, 4.065, 22.075], [5.215, 9.312, 23.172], [6.68, 2.316, 21.786], [1.435, 9.314, 21.791], [5.567, 4.534, 16.644], [2.634, 0.53, 19.915], [6.361, 4.061, 23.604], [1.59, 3.478, 14.509], [9.209, 2.319, 21.592], [5.212, 5.812, 23.18], [2.547, 0.566, 22.073], [3.96, 2.322, 21.594], [7.488, 5.801, 19.019], [7.802, 7.564, 22.074], [2.859, 2.839, 15.829], [1.431, 5.813, 21.784], [2.97, 0.882, 15.798], [4.891, 6.393, 15.388], [7.594, 9.272, 17.543], [9.023, 2.466, 19.408], [9.167, 4.072, 23.55], [3.963, 9.312, 21.588], [1.43, 2.314, 21.783], [6.452, 2.703, 16.982], [7.802, 7.509, 19.924], [10.57, 7.816, 19.286], [10.647, 3.807, 19.516], [10.715, 4.406, 17.324], [4.78, 7.63, 18.652], [10.462, 9.313, 23.18], [1.668, 2.243, 19.424], [1.112, 7.562, 23.6], [1.106, 0.566, 23.602], [5.212, 2.314, 23.179], [9.413, 5.671, 18.315], [1.11, 4.062, 23.601], [9.579, 4.51, 15.458], [3.919, 7.565, 23.543], [3.716, 9.264, 19.419], [10.461, 2.315, 23.177], [0.737, 5.216, 14.242], [2.672, 3.931, 20.022], [3.835, 7.245, 13.973], [6.686, 9.313, 21.781], [9.209, 5.816, 21.592], [8.209, 2.729, 15.654], [10.309, 9.658, 17.371], [6.876, 4.384, 14.683], [5.85, 7.604, 10.976], [8.306, 6.253, 15.09], [5.874, 7.984, 16.896], [1.189, 5.779, 16.034], [7.899, 3.978, 9.902], [9.776, 7.624, 15.723], [9.231, 2.908, 17.46], [1.553, 5.759, 18.4], [3.667, 5.706, 19.253], [7.852, 0.712, 15.908], [2.824, 9.26, 17.473], [2.597, 7.536, 20.024], [5.391, 8.387, 13.066], [4.007, 6.768, 11.755], [3.14, 8.771, 14.992], [9.189, 9.464, 19.268], [1.01, 7.774, 17.236]]}, "notes_on_the_results": {"known_limit": "Where our DFT code holds a lanthanide's 4f shell in the core, it uses pslibrary's PAW files with an added f projector. That projector was set by agreement with VASP, so a repeat in VASP isn't wholly independent. "}, "run_times": ["melt and quench of 2 cells with the learned potential PET-MAD, 64 runs (164 atoms): 2,358 to 5,002 s each on 4 vCPUs (AMD EPYC, Intel Xeon).", "r²SCAN relaxation in our DFT code, 128 runs (164 atoms): 153 to 1,364 s each on 16 vCPUs (AMD EPYC, Intel Xeon).", "HSE06 single point in our DFT code, 4 runs (164 atoms): 832 to 1,126 s each on 16 vCPUs (AMD EPYC, Intel Xeon)."]}